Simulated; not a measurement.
{"formula": "RaY2Mn2O7", "space_group": "I4/mmm", "property": "magnetic ground state among collinear orders", "method": {"name": "r²SCAN+U (U = 1.7 eV on Mn)", "program": "dft", "known_error": "On oxides and halides with a U in our tests, it told rightly whether a magnet has a net moment or is an antiferromagnet in 158 of 184, missed measured ordered moments by 0.3 μB on average, and gave an order to 10 of 11 that really have none."}, "notes": ["The moments are spins alone, and a site's is that within a sphere whose radius is about 0.4 of its atom's shortest bond.", "The values with spin–orbit coupling rest on a further run, with no atom moved and the spins started along c. All the others leave it out.", "The polarisation is averaged over about 0.1 eV.", "Nearly all the compounds of Ra from which the hull is built are copies of like elements' compounds, so a missing competing phase is likelier than usual."], "caution": "Some of these results are doubtful; see the notes after them.", "values": {"magnetic_order": "ferromagnetic", "kind_of_order_is_decided_in_this_method": false, "net_moment_μB_per_formula_unit": 8.0, "magnetisation_T": 0.61, "site_moments_μB": {"Mn": 3.48}, "spin_polarisation_at_fermi_level_percent": 100, "whole_band_gap_of_the_insulating_spin_eV": 3.35, "with_spin_orbit": {"sizes_of_spin_moments_μB": {"Mn": 3.48}, "net_spin_moment_μB_per_formula_unit": 8.0}, "without_it_on_the_same_k_points": {"sizes_of_spin_moments_μB": {"Mn": 3.48}, "net_spin_moment_μB_per_formula_unit": 8.0}, "list_of_orders": [{"order": "parallel spins", "energy_meV_per_magnetic_atom": 0}, {"order": "spins opposed in none of the Mn–Mn pairs at 3.92 Å, none at 4.20 Å and all at 6.43 Å", "energy_meV_per_magnetic_atom": 1.0}, {"order": "spins opposed in 1/4 of the Mn–Mn pairs at 3.92 Å, half at 4.20 Å and 3/4 at 6.43 Å", "energy_meV_per_magnetic_atom": 101}, {"order": "spins opposed in none of the Mn–Mn pairs at 3.92 Å, all at 4.20 Å and none at 6.43 Å", "energy_meV_per_magnetic_atom": 106}, {"order": "spins opposed in all of the Mn–Mn pairs at 3.92 Å, all at 4.20 Å and half at 6.43 Å", "energy_meV_per_magnetic_atom": 374}]}, "structure": {"cell": {"a": 3.916, "c": 20.033}, "sites": [["Ra", "2a", 0, 0, 0], ["Y", "4e", 0, 0, 0.1834], ["Mn", "4e", 0, 0, 0.3949], ["O", "2b", 0, 0, 0.5], ["O", "4e", 0, 0, 0.2899], ["O", "8g", 0, 0.5, 0.1143]], "relaxed_in": "r²SCAN+U (U = 1.7 eV on Mn)", "starting_structure": "a guess, made by putting other elements into another crystal's structure, with its cell estimated from like compounds, by learned potentials and a fit to DFT's volumes"}, "ground_state": {"method": "r²SCAN+U", "program": "dft", "energy_above_hull_meV_per_atom": 70}, "notes_on_the_results": {"notes": ["By their coarse meshes of k-points, the list's energies can be several meV off.", "The magnetic order is undecided, since the lowest states are too close to rank with confidence. One of them has opposed spins and no net moment, and the values are for another. The pairs that O bridges at over 140° are Mn–O–Mn at 3.92 Å (169°) and 4.21 Å (180°).", "This is the lowest state found from nine collinear starts. The list's distances and energies, per Mn, are from rougher runs with fewer k-points, on the structure relaxed from parallel spins. With the two compared states relaxed and with the full k-points, the best other state lies 0.4 meV per Mn higher. The list leaves out further states, from +106 up.", "The Mn ions lie on a symmetry axis and, by a rough count from the net moment, may have their d level partly filled, and no run started from a Jahn–Teller distortion that alternates from ion to ion. So r²SCAN+U could have missed a gap that needs such a distortion, or an order of the orbitals or charges.", "The electrons with a U may settle in several states, and this is the lowest that a search found in this cell.", "It is a half-metal, with its gap in the minority spin.", "The crystal comes out as a metal with its U, which suits insulators: a U favours moments, and an order of charges or orbitals that would open a gap can be missed."]}}